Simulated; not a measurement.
{"formula": "Rb2LaAcSe4", "space_group": "P2/m", "property": "orbital make-up of the electronic states", "method": {"name": "r²SCAN+rVV10, with Löwdin's projections of the states", "program": "our DFT code", "known_error": "In our tests on 61 crystals, our DFT code and VASP agreed within 0.05 eV on a centre and 1 point on a share nine times in ten, but another choice of orbitals often changes a share by 10 to 60% of itself, and typically moves a centre by 0.1 eV, or by 0.3 for an early metal's d and 0.7 for a metal's p."}, "notes": ["Our DFT code projects the states on free atoms' orbitals, made orthogonal by Löwdin's method, and our own script averages over energy, so counts and shares are approximate.", "A shell's centre is the mean energy of the middle 80% of its filled states, over all its element's atoms, and its marks are the means around their 10% and 90% points. Its count includes its share of the bonds, so a formally empty shell has one too.", "Energies are from the valence-band top, and states are counted down to −12 eV, or −17 for Rb 4p, La 5d, Ac 6d and Se 4p. A shell may have gaps between its marks, so its centre is a mean and needn't be a level. Weight in a distant band can pull a mark far out, and the centre too.", "The shares of the highest filled and the lowest empty state are means over any states that are degenerate with them. Those within 0.3 eV can differ, since a flatter band nearby can outweigh that state.", "The rest of the states lies in shells that aren't named, such as most elements' outer s, or in no orbital, as between the atoms. Most metals' empty p shells aren't projected on, so their neighbours' counts and shares take in part of that weight.", "The d shells of La and Ac are wide enough to take in part of the neighbours' states, so their weight in the filled states can be too high.", "The f shell of La is empty in the free atom, so its count is mixed in from other states, and its weight in the filled states depends much on the projection.", "The f shell of Ac is empty in the free atom, so its count is mixed in from other states, and its weight in the filled states depends much on the projection.", "r²SCAN puts the empty f levels of La too low, so their share of the lowest empty states can be too high.", "These states are calculated without spin–orbit coupling, which would split Rb 4p and Se 4p.", "The remaining notes are on the crystal's structure and ground state.", "The gap in r²SCAN+rVV10 is typically 20 to 30% too narrow, by our tests.", "With spin–orbit coupling a gap in r²SCAN+rVV10 is usually too narrow, so it needn't be nearer the real one than the gap without."], "values": {"filled_shells": {"Rb 4p": {"electrons_per_atom": 6.0, "centre_eV": -9.99, "lower_mark_eV": -10.4, "upper_mark_eV": -9.8}, "La 5d": {"electrons_per_atom": 1.7, "centre_eV": null, "lower_mark_eV": null, "upper_mark_eV": -0.7}, "La 4f": {"electrons_per_atom": 0.2, "centre_eV": -0.51, "lower_mark_eV": -2.8, "upper_mark_eV": -0.2}, "Ac 6d": {"electrons_per_atom": 1.8, "centre_eV": null, "lower_mark_eV": null, "upper_mark_eV": -0.7}, "Ac 5f": {"electrons_per_atom": 0.5, "centre_eV": -1.84, "lower_mark_eV": -10.7, "upper_mark_eV": -0.2}, "Se 4p": {"electrons_per_atom": 4.9, "centre_eV": -0.94, "lower_mark_eV": -1.8, "upper_mark_eV": -0.2}}, "shares_within_0.3_eV_of_the_valence_band_top_percent": {"Se 4p": 90, "Ac 5f": 3, "La 4f": 2, "Ac 6d": 1, "La 5d": 1, "the rest": 3}, "shares_within_0.3_eV_of_the_conduction_band_bottom_percent": {"La 5d": 40, "Ac 6d": 32, "Se 4p": 7, "La 4f": 3, "Ac 5f": 1, "the rest": 17}, "shares_of_the_highest_filled_state_percent": {"Se 4p": 89, "Ac 5f": 5, "La 4f": 4, "the rest": 2}, "shares_of_the_lowest_empty_state_percent": {"La 5d": 46, "Ac 6d": 29, "Se 4p": 7, "the rest": 18}}, "structure": {"cell": {"a": 7.814, "b": 4.51, "c": 8.315, "beta": 108.24}, "sites": [["Rb", "1a", 0, 0, 0], ["Rb", "1e", 0.5, 0.5, 0], ["La", "1f", 0, 0.5, 0.5], ["Ac", "1g", 0.5, 0, 0.5], ["Se", "2m", 0.2288, 0, 0.706], ["Se", "2n", 0.2567, 0.5, 0.2904]], "relaxed_in": "r²SCAN+rVV10", "starting_structure": "a calculated one from the Alexandria database"}, "ground_state": {"method": "r²SCAN+rVV10", "program": "our DFT code", "energy_above_hull_meV_per_atom": 3, "magnetic_order": "none"}, "notes_on_the_results": {"notes": ["Part of La 5d lies far down, among the s bands, which pull its lower mark down to −9.9 eV, and can pull its centre too, which comes out at −2.00 eV, so neither is given as a value.", "Part of Ac 6d lies far down, among the s bands, which pull its lower mark down to −11.1 eV, and can pull its centre too, which comes out at −2.60 eV, so neither is given as a value.", "The highest energy at which Rb 4p holds most of the states is −9.59 eV, and the next band begins 7.25 eV above that."]}, "run_times": {"this_property": ["Our DFT code, r²SCAN+rVV10 single point with density of states (8 atoms, 96 k-points, 672-point k-mesh for the density of states): 72 s on 16 vCPUs (Intel Xeon)."]}}